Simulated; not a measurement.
{"formula": "Bi12TiO20", "space_group": "I23", "property": "relaxed structure and ground state", "method": {"name": "PBE", "program": "VASP 6.6.1", "in_general": "The crystal is relaxed with density functional theory in VASP, a plane-wave PAW code, using PBE, a GGA functional, with spin. DFT starts from a learned potential's guess (PET-MAD or PET-OMat) where that lies near the starting structure, and from the starting structure too where the guess goes far. A few collinear magnetic orders are tried wherever a moment survives, and the relaxation keeps the starting symmetry unless such an order lowers it. All this is at 0 K, for perfectly ordered crystals, without zero-point energy, spin–orbit coupling, a Hubbard U or long-range dispersion forces. VASP gives the energies, forces and stresses, and our own optimiser moves the atoms and the cell, with the stress corrected for the finite cutoff.", "caveats": ["Spin–orbit coupling, which is left out, may narrow this gap. In our tests on 266 insulators with bismuth, pooled over methods from PBE and r²SCAN to hybrids and G₀W₀, it took 0.45 eV off the gap in the median, and up to 1.7."]}, "structure": {"cell": {"a": 10.356}, "sites": [["Bi", "24f", 0.016, 0.1782, 0.3181], ["Ti", "2a", 0, 0, 0], ["O", "8c", 0.1937, 0.1937, 0.1937], ["O", "8c", 0.3973, 0.3973, 0.3973], ["O", "24f", 0.0112, 0.3683, 0.7466]], "relaxed_in": "PBE", "starting_structure": "a calculated one from the Materials Project", "before_relaxation": {"space_group": "I23", "cell": {"a": 10.18}, "sites": [["Bi", "24f", 0.0148, 0.1766, 0.3195], ["Ti", "2a", 0, 0, 0], ["O", "8c", 0.1941, 0.1941, 0.1941], ["O", "8c", 0.3961, 0.3961, 0.3961], ["O", "24f", 0.0114, 0.3679, 0.7515]]}}, "values": {"volume_Å3_per_atom": 16.83, "density_g_per_cm3": 8.6, "formation_energy_eV_per_atom": -1.363, "band_gap_eV": 2.43, "least_direct_gap_eV": 2.79, "magnetic_order": "none"}, "notes_on_the_results": {"notes": ["Relaxed Bi₁₂TiO₂₀: space group I23, 33 atoms in the primitive cell, 16.83 Å³ per atom, 8.60 g/cm³", "Neighbours: Bi has 5 O (3 at 2.10 to 2.25 and 2 at 2.62 to 2.66 Å) [1 more O at 3.19 Å]. Ti has 4 O at 1.84 Å [TiO₄ tetrahedron]. O1 has 3 Bi at 2.25 Å. O2 has 1 Ti at 1.84 Å and 3 Bi at 2.66 Å. O3 has 3 Bi (1 at 2.10, 1 at 2.25 and 1 at 2.62 Å, the nearest two 120° apart). The shortest Bi–Bi distance is 3.70 Å and Bi–Ti 3.78 Å.", "Formation energy: −1.363 eV per atom, from rhombohedral Bi (space group R-3m), hcp Ti (space group P6_3/mmc) and O₂ molecules.", "Magnetism: no moments survive from a start with parallel spins.", "Band gap (PBE): 2.43 eV, indirect, from Γ to H. The least direct gap is 2.79 eV, at a point near k = (0.59, 0.03, 0). Spin–orbit coupling, which is left out, may narrow this gap. In our tests on 266 insulators with bismuth, pooled over methods from PBE and r²SCAN to hybrids and G₀W₀, it took 0.45 eV off the gap in the median, and up to 1.7. Here k is in the reciprocal axes of the conventional cell."]}, "run_times": {"this_calculation": ["The learned potential PET-MAD, first guess at the structure, which DFT may not use (33 atoms): 13 s on 4 vCPUs (AMD EPYC).", "VASP, PBE single point (33 atoms, 2×2×2 k-mesh, spin-polarised, light settings): 98 s on 32 vCPUs (AMD EPYC).", "The learned potential PET-OMat, finite-difference Hessian to precondition DFT's relaxation, 2 runs (33 atoms): 5 to 6 s each on 4 vCPUs (AMD EPYC).", "VASP, PBE relaxation, 2 runs (33 atoms): 4.1 min (32 k-points, 2 steps) and 8.2 min (2×2×2 k-mesh, 4 steps) on 32 vCPUs.", "VASP, PBE single point with band energies (33 atoms, 3×3×3 k-mesh, bands at 81 k-points): 15 min on 32 vCPUs (Intel Xeon).", "Together these used 16 vCPU-hours."]}}